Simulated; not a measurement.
{"formula": "ZrTa2Sn", "space_group": "Cmcm", "property": "plasma frequency and Fermi velocity", "method": {"name": "r²SCAN", "program": "The DFT code and BoltzTraP2 26.3.1", "known_error": "In our tests on 28 metals, its plasma frequencies missed the measured ones by 13% in the median and were mostly too high, most of all in the magnets Fe and FeSn, at 1.7 and 2.6 times the measured."}, "notes": ["BoltzTraP2 interpolated the bands from 572 irreducible k-points. The sums over the Fermi surface are at 300 K, without spin–orbit coupling. The plasma frequency is Drude's, unscreened. All electrons are taken to have one mean free path λ, which isn't calculated. Correlations that make electrons heavier are left out."], "values": {"plasma_frequency_eV": 3.91, "rms_fermi_velocity_1e5_m_per_s": 4.6, "resistivity_times_mean_free_path_1e-16_ohm_m2": 15.7, "lowest_plasma_frequency_eV": 2.31, "highest_plasma_frequency_eV": 4.86, "resistivity_times_mean_free_path_along_best_axis_1e-16_ohm_m2": 10.2, "resistivity_times_mean_free_path_along_worst_axis_1e-16_ohm_m2": 36.3}, "structure": {"cell": {"a": 4.287, "b": 20.366, "c": 3.751}, "sites": [["Zr", "4c", 0, 0.1936, 0.25], ["Ta", "4c", 0, 0.5543, 0.25], ["Ta", "4c", 0, 0.9428, 0.25], ["Sn", "4c", 0, 0.3388, 0.25]], "relaxed_in": "r²SCAN", "starting_structure": "a calculated one from the Alexandria database"}, "ground_state": {"method": "r²SCAN", "program": "dft", "energy_above_hull_meV_per_atom": 56, "magnetic_order": "none"}, "notes_on_the_results": {"notes": ["The plasma frequency is 4.86 eV along c, 4.11 along a and 2.31 along b, with a root mean square of 3.91. On their own k-mesh, these sums have 0.56 states per eV and atom at the Fermi level.", "The resistivity times λ is 10.2 × 10⁻¹⁶ Ω m² along c, 15.2 along a and 36.3 along b, with a harmonic mean of 15.7."]}, "run_times": {"this_property": ["r²SCAN single point with band energies (8 atoms, 288 k-points, bands at 96 k-points): 20 s on 4 vCPUs (AMD EPYC).", "r²SCAN single point with band energies, 4 runs (8 atoms, 288 k-points): from 11 s (bands at 240 k-points) to 15 s (bands at 572 k-points) on 16 vCPUs, summing to 54 s.", "BoltzTraP2, band interpolation and Boltzmann transport, 3 runs (8 atoms, 6 bands): from 4 s (96 irreducible k-points) to 7 s (572 irreducible k-points) on 4 vCPUs (AMD EPYC), summing to 16 s.", "Together these used 17 vCPU-minutes."]}}